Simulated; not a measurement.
{"material": "amorphous SiO₂/largely crystalline HfO₂ with an oxide layer of 75% Ho and 25% Ba", "family": "dipole layers between amorphous silica and largely crystalline hafnia", "design": {"dopant": "Ba", "codopant": "Ho", "share": 75}, "added_cations_1e14_per_cm2": {"Ba": 1.81, "Ho": 5.44}, "method": "Learned potentials made this structure. NEP89 quenched the two films, and PET-MAD relaxed them, and then, with every mass set to 25 u, melted the middle of the stack at 5000 K, held it at 3200 K for 4.5 ps, cooled it to 1400 K in 9 ps and then to 100 K, and relaxed it. r²SCAN in our DFT code at 500 eV (PAW, Γ point, dipole correction) then relaxed it for up to 12 steps, towards 0.12 eV/Å. Atoms tagged 0 stayed where the potentials put them, and those tagged 2 moved as one body. The undoped stacks' and crystalline oxides' values were calculated beforehand in our DFT code, with the same PAW files. A threshold shift is the vacuum step of a blank, which is the same stack with a layer of HfO₂, less this stack's. The learned potential is poor for open 4f shells, so it melted Y in place of Ho, and only the DFT relaxation tells the two apart. There Ho is trivalent, with its 4f electrons held in the core, so their levels are left out of the gap.", "check_against_measurements": "This method missed its check: for six elements, differences between mean shifts were 0.32 V off, where 0.25 was allowed and predicting no change gives 0.44. That supports a large change's direction, and not its size. The other quantities are unchecked. No measured shift was compared for Ba. No measured shift was compared for Ho.", "limits": "There is no silicon channel, gate metal or fixed charge, and the layer was put at the interface by hand. The potentials have no explicit long-range electrostatics. PET-MAD's energies favour large dipoles more than r²SCAN's do, so it probably exaggerates differences between layers. The slab's free faces can set its gap. The melt's height is fixed by an assumed volume for each oxide, which the added thickness mostly repeats.", "note": "This is one small glass. Its step scatters from glass to glass by 0.6 to 1.2 V, depending on the layer, so only the mean of many is a prediction. A state's shares are as our DFT code divides it among the atoms, and another division would give other shares.", "caution": "Some of these results are doubtful; see the notes after them.", "zero_of_the_shifts": "The blank only adds HfO₂ to HfO₂, which should shift nothing, yet its vacuum step lies 0.26 ± 0.05 V from that of the stack with no layer, for an unknown cause. So the zero of these shifts is unsure by about that much, and those from the blank were mostly more negative than the measured ones.", "threshold_shift_of_all_cells_V": {"mean": -0.553, "standard_error": 0.078, "cells": 128, "mean_from_the_stack_with_no_layer": -0.289}, "r2SCAN": {"vacuum_step_hafnia_less_silica_eV": -0.677, "slab_gap_eV": 4.195, "highest_filled_state_shares": {"O": 0.91, "Si": 0.06, "Hf": 0.0, "Ho": 0.0, "Ba": 0.04}, "lowest_empty_state_shares": {"O": 0.39, "Si": 0.0, "Hf": 0.61, "Ho": 0.0, "Ba": 0.0}, "threshold_shift_V": -0.097, "largest_force_left_eV_per_angstrom": 0.089, "dopants": {"Ba": {"effective_coordination_number": 5.05, "oxygen_bond_angstrom": 2.697, "share_of_its_oxygens_on_Si": 0.8, "share_of_its_oxygens_on_Hf": 0.2}, "Ho": {"effective_coordination_number": 5.28, "oxygen_bond_angstrom": 2.256, "share_of_its_oxygens_on_Si": 0.32, "share_of_its_oxygens_on_Hf": 0.68}}, "Si_O_Si_bridges": 43, "oxygens_on_one_Si": 10, "O_O_bonds": 0}, "structure_from_the_learned_potentials": {"cell_angstrom": [10.5, 10.5, 29.0], "elements": "O O O O O O Si O O O O Si O Si O O O O O O Si Si O O O Si O O Si Si O O Si O O O Si Si O O O Si O Si O Si O O O O O Si Si Si O O Si Si O Si O Si O Si O O O Si O O O Si O O O Hf O O O Hf Hf Hf O O O Hf Hf O O O O O O O O O O O Hf O O Hf O Hf O Hf O O Hf Hf O O Hf O O Hf Hf Hf O O O O O Hf Hf Hf O O O O O O Hf O O O Hf Hf O O Hf Hf O O O Ho Ho O O O O O O Ba Ho Ba Ho O O O Ho O Ho", "tags": "1000110101101101010001000110101111010011010010111001100011011011001000101211222212112122121222211111122121122121211221122221211112122112111222121111111111111111111", "positions_angstrom": [[7.176, 5.876, 14.308], [0.661, 9.747, 7.992], [6.392, 0.08, 5.727], [7.056, 6.276, 7.617], [9.642, 1.33, 11.722], [6.46, 4.754, 9.555], [3.548, 4.322, 8.239], [9.361, 8.558, 13.763], [1.014, 5.761, 5.369], [3.583, 8.562, 11.743], [5.819, 6.877, 18.185], [2.032, 4.522, 5.668], [5.207, 6.474, 11.468], [7.404, 9.022, 9.551], [0.21, 8.219, 5.874], [8.725, 2.213, 9.338], [8.786, 9.761, 6.717], [3.869, 5.2, 9.586], [6.623, 9.384, 8.141], [3.448, 2.837, 8.886], [7.683, 5.137, 8.548], [5.159, 8.091, 11.757], [4.848, 4.446, 7.27], [6.923, 8.059, 5.792], [3.56, 4.6, 5.016], [9.858, 6.84, 9.251], [6.064, 2.679, 13.788], [0.083, 6.417, 7.781], [1.585, 10.17, 9.221], [8.781, 2.547, 7.741], [6.214, 8.604, 10.603], [5.294, 3.901, 11.633], [1.96, 8.77, 11.768], [1.644, 8.901, 10.188], [0.452, 0.403, 5.614], [1.522, 2.392, 12.154], [10.4, 6.648, 6.17], [6.131, 1.59, 6.295], [8.759, 3.784, 14.893], [4.6, 10.282, 15.362], [1.228, 3.154, 5.219], [8.386, 4.982, 13.841], [7.602, 1.926, 6.854], [0.953, 1.858, 6.18], [0.424, 6.684, 10.376], [5.069, 4.354, 5.663], [8.823, 5.591, 9.586], [8.065, 10.345, 10.182], [7.097, 1.957, 11.413], [2.431, 1.623, 6.79], [10.278, 2.245, 7.234], [0.782, 1.108, 11.613], [8.384, 1.319, 10.675], [3.51, 1.493, 7.982], [5.62, 2.829, 5.343], [5.017, 1.381, 7.448], [5.267, 8.899, 14.84], [6.6, 3.189, 12.362], [8.871, 6.285, 5.684], [5.215, 5.125, 10.55], [0.918, 0.916, 9.995], [7.275, 6.494, 6.025], [4.155, 7.753, 15.287], [10.428, 7.373, 13.755], [2.263, 4.556, 7.28], [8.531, 4.134, 7.61], [8.712, 8.067, 9.239], [10.399, 9.663, 6.547], [6.222, 5.468, 5.27], [3.064, 0.186, 8.791], [1.231, 7.694, 12.744], [7.186, 9.444, 6.606], [3.949, 5.189, 16.562], [4.074, 10.295, 23.971], [1.605, 2.653, 15.36], [9.285, 8.117, 19.801], [9.31, 2.648, 21.97], [7.57, 7.855, 23.926], [7.576, 10.298, 23.974], [5.821, 3.896, 23.554], [5.971, 2.723, 19.898], [7.573, 1.237, 22.449], [0.547, 9.904, 16.269], [9.165, 9.405, 18.029], [4.071, 2.602, 23.921], [0.611, 0.04, 18.133], [4.076, 6.482, 22.448], [9.323, 0.118, 22.16], [9.73, 5.873, 13.372], [4.07, 5.045, 23.979], [4.353, 2.325, 16.264], [2.316, 2.642, 21.969], [0.576, 5.042, 23.984], [9.318, 7.896, 21.968], [5.825, 0.119, 22.157], [7.673, 1.42, 20.226], [6.166, 1.796, 18.127], [7.706, 3.917, 20.125], [2.197, 2.599, 19.892], [7.518, 6.756, 20.29], [0.588, 3.973, 20.005], [5.826, 9.147, 23.546], [5.819, 2.645, 21.966], [4.082, 5.72, 18.549], [7.571, 5.047, 23.983], [9.407, 2.783, 19.822], [1.008, 4.622, 16.937], [0.566, 2.6, 23.924], [9.32, 3.897, 23.558], [5.853, 8.299, 19.781], [5.825, 5.366, 22.164], [4.114, 9.279, 20.033], [7.573, 6.485, 22.454], [3.988, 6.751, 20.292], [5.97, 9.664, 18.178], [2.327, 9.144, 23.547], [0.577, 6.479, 22.451], [7.636, 0.261, 18.425], [2.861, 4.134, 18.779], [2.332, 7.891, 21.962], [7.566, 2.604, 23.927], [4.08, 7.853, 23.919], [9.324, 5.37, 22.172], [2.408, 8.264, 19.821], [4.073, 1.233, 22.446], [0.435, 5.486, 18.644], [0.564, 6.762, 20.319], [0.577, 9.243, 19.736], [0.577, 1.412, 20.316], [0.581, 7.85, 23.918], [7.625, 9.302, 20.037], [2.324, 5.364, 22.161], [9.324, 9.148, 23.552], [0.532, 7.194, 15.245], [9.25, 6.657, 18.364], [0.574, 10.291, 23.977], [7.524, 5.335, 18.698], [2.771, 3.475, 16.718], [4.091, 1.8, 20.199], [2.321, 0.116, 22.158], [0.572, 1.232, 22.451], [2.322, 3.896, 23.554], [2.222, 6.882, 18.218], [5.826, 7.894, 21.962], [6.881, 4.618, 16.924], [4.268, 0.429, 17.597], [10.155, 3.034, 16.313], [9.608, 1.559, 18.162], [5.493, 4.503, 19.25], [5.588, 8.698, 13.213], [6.664, 8.47, 15.572], [2.08, 1.718, 18.012], [9.286, 4.159, 18.223], [0.144, 4.442, 11.287], [6.598, 2.616, 15.941], [3.447, 1.631, 13.724], [2.129, 8.126, 16.233], [2.503, 9.518, 18.0], [7.922, 4.182, 12.451], [1.516, 10.284, 12.334], [5.873, 6.317, 15.885], [7.874, 0.758, 16.296], [8.822, 9.312, 15.695]]}, "structure_after_r2SCAN": {"cell_angstrom": [10.5, 10.5, 29.0], "elements": "O O O O O O Si O O O O Si O Si O O O O O O Si Si O O O Si O O Si Si O O Si O O O Si Si O O O Si O Si O Si O O O O O Si Si Si O O Si Si O Si O Si O Si O O O Si O O O Si O O O Hf O O O Hf Hf Hf O O O Hf Hf O O O O O O O O O O O Hf O O Hf O Hf O Hf O O Hf Hf O O Hf O O Hf Hf Hf O O O O O Hf Hf Hf O O O O O O Hf O O O Hf Hf O O Hf Hf O O O Ho Ho O O O O O O Ba Ho Ba Ho O O O Ho O Ho", "tags": "1000110101101101010001000110101111010011010010111001100011011011001000101211222212112122121222211111122121122121211221122221211112122112111222121111111111111111111", "positions_angstrom": [[7.478, 5.795, 14.044], [0.661, 9.747, 7.992], [6.392, 0.08, 5.727], [7.056, 6.276, 7.617], [9.69, 1.277, 11.74], [6.454, 4.719, 9.514], [3.548, 4.322, 8.239], [9.645, 8.42, 13.582], [1.014, 5.761, 5.369], [3.746, 8.659, 11.674], [6.274, 6.875, 17.903], [2.032, 4.522, 5.668], [5.24, 6.467, 11.426], [7.478, 9.015, 9.498], [0.21, 8.219, 5.874], [8.801, 2.212, 9.334], [8.786, 9.761, 6.717], [3.87, 5.182, 9.597], [6.623, 9.384, 8.141], [3.448, 2.837, 8.886], [7.683, 5.137, 8.548], [5.283, 8.086, 11.686], [4.848, 4.446, 7.27], [6.923, 8.059, 5.792], [3.56, 4.6, 5.016], [9.861, 6.832, 9.241], [6.303, 2.672, 13.689], [0.083, 6.417, 7.781], [1.604, 10.135, 9.212], [8.781, 2.547, 7.741], [6.317, 8.544, 10.52], [5.401, 3.897, 11.62], [2.114, 8.74, 11.705], [1.758, 8.845, 10.133], [0.452, 0.403, 5.614], [1.616, 2.318, 12.118], [10.4, 6.648, 6.17], [6.131, 1.59, 6.295], [9.057, 3.676, 14.669], [4.897, 10.226, 15.241], [1.228, 3.154, 5.219], [8.677, 4.872, 13.624], [7.602, 1.926, 6.854], [0.953, 1.858, 6.18], [0.422, 6.703, 10.37], [5.069, 4.354, 5.663], [8.818, 5.598, 9.584], [8.177, 10.315, 10.123], [7.127, 1.896, 11.305], [2.431, 1.623, 6.79], [10.278, 2.245, 7.234], [0.836, 1.045, 11.62], [8.466, 1.283, 10.648], [3.51, 1.493, 7.982], [5.62, 2.829, 5.343], [5.017, 1.381, 7.448], [5.593, 8.869, 14.713], [6.761, 3.175, 12.248], [8.871, 6.285, 5.684], [5.244, 5.109, 10.536], [0.914, 0.855, 9.998], [7.275, 6.494, 6.025], [4.512, 7.691, 15.129], [10.708, 7.238, 13.638], [2.263, 4.556, 7.28], [8.531, 4.134, 7.61], [8.76, 8.066, 9.141], [10.399, 9.663, 6.547], [6.222, 5.468, 5.27], [3.064, 0.186, 8.791], [1.534, 7.582, 12.666], [7.186, 9.444, 6.606], [4.412, 5.133, 16.306], [4.549, 10.332, 23.681], [2.016, 2.617, 15.135], [9.732, 8.135, 19.521], [9.786, 2.685, 21.68], [8.046, 7.892, 23.636], [8.051, 10.334, 23.684], [6.297, 3.933, 23.264], [6.436, 2.747, 19.624], [8.048, 1.274, 22.159], [0.95, 9.877, 15.964], [9.606, 9.413, 17.751], [4.547, 2.639, 23.631], [1.043, 0.035, 17.825], [4.552, 6.519, 22.158], [9.798, 0.155, 21.87], [10.049, 5.733, 13.211], [4.546, 5.082, 23.689], [4.77, 2.264, 16.086], [2.792, 2.679, 21.679], [1.052, 5.078, 23.694], [9.794, 7.933, 21.678], [6.3, 0.156, 21.867], [8.151, 1.44, 19.938], [6.618, 1.797, 17.87], [8.172, 3.934, 19.842], [2.653, 2.6, 19.617], [7.976, 6.781, 20.007], [1.048, 3.982, 19.71], [6.301, 9.184, 23.256], [6.294, 2.682, 21.676], [4.532, 5.715, 18.273], [8.047, 5.083, 23.693], [9.871, 2.797, 19.528], [1.46, 4.597, 16.678], [1.042, 2.636, 23.634], [9.796, 3.933, 23.268], [6.295, 8.3, 19.495], [6.3, 5.403, 21.874], [4.547, 9.312, 19.696], [8.048, 6.522, 22.164], [4.455, 6.791, 19.994], [6.413, 9.665, 17.912], [2.802, 9.181, 23.256], [1.052, 6.516, 22.161], [8.062, 0.263, 18.155], [3.326, 4.135, 18.527], [2.808, 7.928, 21.672], [8.041, 2.64, 23.636], [4.556, 7.889, 23.629], [9.8, 5.406, 21.881], [2.844, 8.27, 19.526], [4.548, 1.27, 22.156], [0.889, 5.497, 18.36], [1.041, 6.783, 20.027], [1.015, 9.264, 19.448], [1.025, 1.432, 20.034], [1.057, 7.887, 23.628], [8.074, 9.316, 19.762], [2.8, 5.401, 21.871], [9.799, 9.185, 23.261], [0.81, 7.115, 15.133], [9.705, 6.675, 18.09], [1.05, 10.328, 23.687], [7.978, 5.348, 18.426], [3.21, 3.438, 16.479], [4.56, 1.806, 19.905], [2.796, 0.153, 21.868], [1.047, 1.268, 22.161], [2.798, 3.932, 23.264], [2.662, 6.877, 17.92], [6.301, 7.931, 21.672], [7.309, 4.619, 16.679], [4.676, 0.414, 17.433], [10.572, 3.06, 16.055], [10.092, 1.591, 17.838], [5.943, 4.526, 19.014], [5.818, 8.716, 13.076], [7.028, 8.443, 15.356], [2.536, 1.694, 17.761], [9.735, 4.178, 17.936], [0.347, 4.339, 11.039], [6.999, 2.599, 15.754], [3.736, 1.532, 13.547], [2.489, 8.106, 15.977], [2.904, 9.498, 17.699], [8.149, 4.082, 12.24], [1.574, 10.206, 12.295], [6.258, 6.283, 15.652], [8.275, 0.733, 16.036], [9.203, 9.305, 15.47]]}, "notes_on_the_results": {"known_limit": "Where our DFT code holds a lanthanide's 4f shell in the core, it uses pslibrary's PAW files with an added f projector. That projector was set by agreement with VASP, so a repeat in VASP isn't wholly independent. "}, "run_times": ["melt and quench of 2 cells with the learned potential PET-MAD, 64 runs (163 atoms): 2,783 to 5,676 s each on 4 vCPUs (AMD EPYC, Intel Xeon).", "r²SCAN relaxation in our DFT code, 128 runs (163 atoms): 131 to 1,271 s each on 16 vCPUs (AMD EPYC, Intel Xeon).", "HSE06 single point in our DFT code, 4 runs (163 atoms): 660 to 1,453 s each on 16 vCPUs (Intel Xeon)."]}